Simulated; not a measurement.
{"formula": "TiFeSi", "space_group": "Pnma", "property": "magnetic ground state among collinear orders", "method": {"name": "r²SCAN", "program": "dft", "known_error": "On metals of V to Ni other than oxides and halides in our tests, it told rightly whether a magnet has a net moment or is an antiferromagnet in 82 of 96, made strong magnets' net moments 14% too large on average, and gave moments to 13 of 22 that have no magnetic order. Its competing phases and elements may have used any of our builds. Put on one zero, their energies agreed within 0.13 meV per atom in nine of ten, but about one magnetic run in fifty ended in another state."}, "notes": ["The moments are spins alone, and a site's is that within a sphere whose radius is about 0.4 of its atom's shortest bond.", "Moments that are too large can reverse the polarisation's sign, as they do in iron.", "In our tests r²SCAN made most magnetic metals' net moments too large, a few by over half. A weak moment can be several times too large, and even a large one may not be real."], "caution": "Some of these results are doubtful; see the notes after them.", "structure": {"cell": {"a": 6.32, "b": 3.441, "c": 7.392}, "sites": [["Ti", "4c", -0.0392, 0.25, 0.1726], ["Fe", "4c", 0.3682, 0.25, 0.9389], ["Si", "4c", 0.243, 0.25, 0.6319]], "relaxed_in": "r²SCAN", "starting_structure": "a calculated one from the Alexandria database"}, "values": {"magnetic_order": "ferromagnetic", "kind_of_order_is_decided_in_this_method": true, "net_moment_μB_per_formula_unit": 1.99, "magnetisation_T": 0.58, "site_moments_μB": {"Ti": -0.11, "Fe": 2.21}, "spin_polarisation_at_fermi_level_percent": -48, "list_of_orders": [{"order": "parallel spins", "energy_meV_per_magnetic_atom": 0}, {"order": "spins opposed in none of the Fe–Fe pairs at 2.56 Å and all at 4.22 Å", "energy_meV_per_magnetic_atom": 27}, {"order": "spins opposed in none of the Fe–Fe pairs at 2.56 Å and half at 4.22 Å", "energy_meV_per_magnetic_atom": 47}, {"order": "spins opposed in all of the Fe–Fe pairs at 2.56 Å and all at 4.22 Å", "energy_meV_per_magnetic_atom": 173}]}, "ground_state": {"method": "r²SCAN", "program": "dft", "energy_above_hull_meV_per_atom": 0}, "notes_on_the_results": {"notes": ["By their coarse meshes of k-points, the list's energies can be several meV off.", "The polarisation is averaged over about 0.1 eV, and is negative since it favours the minority spin.", "The crystal's relaxation moved far from the starting structure.", "This is the lowest state found from 30 collinear starts. The list's distances and energies, per Fe, are from rougher runs with fewer k-points, on one structure close to the final one. With the two compared states relaxed and with the full k-points, the best other state lies 23 meV per Fe higher. The list leaves out further states, from +187 up."]}}